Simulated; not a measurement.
{"formula": "BaFePuO6", "space_group": "P-31c", "property": "magnetic ground state among collinear orders", "method": {"name": "r²SCAN+U (U = 2.5 eV on Fe and 1 eV on Pu)", "program": "dft", "known_error": "On oxides and halides with a U in our tests, it told rightly whether a magnet has a net moment or is an antiferromagnet in 158 of 184, missed measured ordered moments by 0.3 μB on average, and gave an order to 10 of 11 that really have none."}, "notes": ["The moments are spins alone, and a site's is that within a sphere whose radius is about 0.4 of its atom's shortest bond.", "The values with spin–orbit coupling rest on a further run, with no atom moved and the spins started along c. All the others leave it out. A small change in an actinide's spin doesn't show that the coupling matters little.", "The moments on plutonium are the spins alone, without the orbital moment, which opposes the spin and is usually as large or larger. The real moments on plutonium, and their order, may be quite different, or they may vanish.", "In our tests on oxides, the gap in r²SCAN with a U missed measured ones by 0.5 eV on average, and was about as often too wide as too narrow.", "With spin–orbit coupling a gap in r²SCAN+U is usually too narrow, so it needn't be nearer the real one than the gap without."], "caution": "Some of these results are doubtful; see the notes after them.", "structure": {"cell": {"a": 5.362, "c": 11.554}, "sites": [["Ba", "2b", 0, 0, 0], ["Fe", "2c", "1/3", "2/3", 0.25], ["Pu", "2d", "2/3", "1/3", 0.25], ["O", "12i", 0.0042, 0.3772, 0.6543]], "relaxed_in": "r²SCAN+U (U = 2.5 eV on Fe and 1 eV on Pu)", "starting_structure": "a calculated one from the Alexandria database"}, "values": {"magnetic_order": "ferromagnetic", "kind_of_order_is_decided_in_this_method": false, "net_moment_μB_per_formula_unit": 6.0, "magnetisation_T": 0.49, "site_moments_μB": {"Fe": 3.96, "Pu": 1.3}, "with_spin_orbit": {"sizes_of_spin_moments_μB": {"Fe": 3.96, "Pu": 1.17}, "net_spin_moment_μB_per_formula_unit": 5.96}, "without_it_on_the_same_k_points": {"sizes_of_spin_moments_μB": {"Fe": 3.96, "Pu": 1.3}, "net_spin_moment_μB_per_formula_unit": 6.0}, "list_of_orders": [{"order": "spins opposed in none of the Fe–Pu pairs at 3.10 Å and all at 5.78 Å", "energy_meV_per_magnetic_atom": 0.0}, {"order": "spins opposed in none of the Fe–Pu pairs at 3.10 Å and half at 5.78 Å", "energy_meV_per_magnetic_atom": 0.0}, {"order": "parallel spins", "energy_meV_per_magnetic_atom": 0}, {"order": "spins opposed in 1/3 of the Fe–Pu pairs at 3.10 Å and none at 5.78 Å", "energy_meV_per_magnetic_atom": 0.4}, {"order": "spins opposed in all of the Fe–Pu pairs at 3.10 Å and none at 5.78 Å", "energy_meV_per_magnetic_atom": 4.4}, {"order": "Fe opposed to Pu (spins opposed in all of the Fe–Pu pairs at 3.10 Å and all at 5.78 Å)", "energy_meV_per_magnetic_atom": 4.8}]}, "ground_state": {"method": "r²SCAN+U", "program": "dft", "energy_above_hull_meV_per_atom": 109}, "notes_on_the_results": {"notes": ["By their coarse meshes of k-points, the list's energies can be several meV off.", "The magnetic order is undecided, since the lowest states are too close to rank with confidence. One of them has opposed spins and no net moment, and the values are for another.", "This is the lowest state found from 13 collinear starts. The list's distances and energies, per Fe or Pu atom, are from rougher runs with fewer k-points, on the structure relaxed from parallel spins. The gap depends on the order: in r²SCAN+U and on the same k-points, another state, with opposed spins and no net moment, has a gap that is 0.13 eV wider. The list leaves out further states, from +0.5 up.", "The electrons with a U may settle in several states, and this is the lowest that a search found in this cell."]}}